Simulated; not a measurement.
{"material": "amorphous SiO₂/largely crystalline HfO₂ with an oxide layer of 75% Ge and 25% Sc", "family": "dipole layers between amorphous silica and largely crystalline hafnia", "design": {"dopant": "Ge", "codopant": "Sc", "share": 25}, "added_cations_1e14_per_cm2": {"Ge": 5.44, "Sc": 1.81}, "method": "Learned potentials made this structure. NEP89 quenched the two films, and PET-MAD relaxed them, and then, with every mass set to 25 u, melted the middle of the stack at 5000 K, held it at 3200 K for 4.5 ps, cooled it to 1400 K in 9 ps and then to 100 K, and relaxed it. r²SCAN at 500 eV (PAW, Γ point, dipole correction) then relaxed it for up to 12 steps, towards 0.12 eV/Å. Atoms tagged 0 stayed where the potentials put them, and those tagged 2 moved as one body. The undoped stacks' and crystalline oxides' values were calculated beforehand in the DFT code, with the same PAW files. A threshold shift is the vacuum step of a blank, which is the same stack with a layer of HfO₂, less this stack's.", "check_against_measurements": "This method missed its check: for six elements, differences between mean shifts were 0.32 V off, where 0.25 was allowed and predicting no change gives 0.44. That supports a large change's direction, and not its size. The other quantities are unchecked. No measured shift was compared for Ge. Measured with Sc alone, in other stacks: −0.05 V for a whole film of its oxide, with fixed charge taken out (Adachi et al., ECS Transactions 11(4), 157, 2007).", "limits": "There is no silicon channel, gate metal or fixed charge, and the layer was put at the interface by hand. The potentials have no explicit long-range electrostatics. PET-MAD's energies favour large dipoles more than r²SCAN's do, so it probably exaggerates differences between layers. The slab's free faces can set its gap. The melt's height is fixed by an assumed volume for each oxide, which the added thickness mostly repeats.", "note": "This is one small glass. Its step scatters from glass to glass by 0.6 to 1.2 V, depending on the layer, so only the mean of many is a prediction. A state's shares are as the DFT code divides it among the atoms, and another division would give other shares.", "zero_of_the_shifts": "The blank only adds HfO₂ to HfO₂, which should shift nothing, yet its vacuum step lies 0.26 ± 0.05 V from that of the stack with no layer, for an unknown cause. So the zero of these shifts is unsure by about that much, and those from the blank were mostly more negative than the measured ones. This layer's mean shift is negative from the blank and positive from the stack with no layer, so the calculation doesn't show which way it moves a threshold.", "threshold_shift_of_all_cells_V": {"mean": -0.176, "standard_error": 0.079, "cells": 125, "mean_from_the_stack_with_no_layer": 0.093}, "r2SCAN": {"vacuum_step_hafnia_less_silica_eV": -3.476, "slab_gap_eV": 2.856, "highest_filled_state_shares": {"O": 0.94, "Si": 0.04, "Hf": 0.0, "Ge": 0.0, "Sc": 0.01}, "lowest_empty_state_shares": {"O": 0.45, "Si": 0.0, "Hf": 0.46, "Ge": 0.08, "Sc": 0.0}, "threshold_shift_V": 2.2, "largest_force_left_eV_per_angstrom": 1.033, "dopants": {"Ge": {"effective_coordination_number": 4.09, "oxygen_bond_angstrom": 1.772, "share_of_its_oxygens_on_Si": 0.26, "share_of_its_oxygens_on_Hf": 0.47}, "Sc": {"effective_coordination_number": 4.35, "oxygen_bond_angstrom": 2.042, "share_of_its_oxygens_on_Si": 0.5, "share_of_its_oxygens_on_Hf": 0.5}}, "Si_O_Si_bridges": 42, "oxygens_on_one_Si": 12, "O_O_bonds": 0}, "structure_from_the_learned_potentials": {"cell_angstrom": [10.5, 10.5, 29.0], "elements": "O O O O O O Si O Si Si Si O O O O O Si Si Si O O O O O O Si Si Si O O O Si O O O O Si O O O O Si O O O O Si Si O O Si Si O O Si O O O O O Si Si Si Si O O O Si O O O Si O O Hf O O Hf Hf Hf O O O Hf O O O O Hf O O O Hf O O Hf O O O O Hf O Hf O O Hf O O O O O O Hf Hf Hf O Hf Hf O O O Hf Hf O Hf O O O Hf O Hf O O O O O O O O Hf Hf O O Hf Ge O O O O Ge O O Ge O Ge Ge O Sc O O O Sc O O Ge O O", "tags": "01000110010010111010110110011101111010000110111101110000110000011010101022221112112112212212212122211122122221112211111112221112121121212122221111111111111111111111111", "positions_angstrom": [[2.609, 7.785, 8.245], [7.012, 3.37, 11.347], [5.663, 5.964, 8.462], [4.306, 8.141, 6.297], [8.296, 1.01, 6.134], [8.689, 7.602, 12.15], [9.324, 0.96, 12.054], [8.242, 5.737, 7.457], [5.286, 4.387, 8.396], [0.69, 2.937, 15.307], [10.488, 8.053, 6.411], [6.395, 3.799, 7.387], [3.968, 2.876, 12.162], [2.153, 3.563, 5.677], [5.133, 3.752, 9.803], [1.171, 9.662, 9.547], [1.059, 5.771, 14.356], [8.825, 5.439, 5.971], [1.268, 8.076, 9.132], [3.838, 4.085, 7.734], [4.348, 1.069, 10.08], [3.232, 5.614, 11.426], [0.274, 1.742, 5.967], [9.454, 2.569, 12.099], [6.478, 9.016, 13.026], [6.728, 1.001, 6.464], [0.624, 3.317, 6.211], [1.486, 0.604, 13.323], [7.708, 6.85, 9.79], [9.515, 0.339, 10.587], [6.477, 1.127, 8.092], [5.558, 0.345, 9.252], [2.013, 9.91, 14.268], [6.508, 10.229, 10.458], [7.463, 10.09, 16.311], [6.797, 8.0, 7.481], [0.387, 3.388, 9.354], [1.538, 8.068, 5.893], [9.853, 0.628, 8.161], [2.889, 5.972, 6.222], [6.051, 10.086, 6.04], [1.656, 5.717, 11.233], [1.002, 1.891, 9.674], [4.785, 4.361, 5.317], [5.111, 0.576, 12.532], [0.876, 5.716, 12.75], [3.96, 1.374, 11.663], [0.207, 0.474, 9.509], [9.567, 6.902, 5.673], [9.278, 3.353, 9.647], [6.483, 10.378, 12.084], [8.006, 6.39, 11.301], [9.976, 4.324, 5.641], [4.895, 9.647, 8.361], [7.15, 6.618, 8.274], [6.222, 2.207, 5.48], [2.499, 0.742, 12.075], [1.096, 4.478, 10.315], [7.487, 4.775, 5.208], [0.604, 3.731, 7.765], [3.409, 4.463, 6.2], [5.507, 8.925, 7.043], [6.265, 3.812, 5.766], [8.557, 3.562, 11.121], [1.201, 7.104, 10.43], [0.049, 7.833, 8.063], [1.287, 1.962, 14.187], [2.859, 7.511, 6.661], [8.966, 5.127, 11.458], [9.984, 9.557, 6.062], [7.865, 0.543, 12.608], [9.77, 0.587, 6.554], [8.991, 3.666, 21.778], [1.998, 8.917, 21.785], [7.242, 10.33, 22.263], [3.742, 1.271, 23.792], [9.185, 8.874, 14.606], [3.634, 0.851, 18.453], [2.063, 3.724, 19.669], [5.493, 2.418, 23.366], [3.787, 0.125, 16.538], [3.685, 4.842, 20.205], [3.747, 8.962, 23.743], [0.343, 0.895, 18.07], [8.969, 7.787, 17.413], [1.995, 6.195, 21.975], [7.244, 6.521, 23.788], [1.979, 5.304, 18.325], [7.243, 5.08, 22.262], [1.994, 3.667, 21.781], [9.039, 10.224, 18.207], [5.497, 3.664, 21.779], [3.743, 10.33, 22.267], [7.327, 5.02, 16.631], [8.993, 8.915, 21.782], [7.258, 6.345, 18.1], [0.245, 6.521, 23.79], [5.492, 0.943, 21.978], [7.244, 1.272, 23.788], [7.274, 2.275, 16.579], [0.218, 6.449, 17.488], [9.582, 3.285, 15.337], [8.993, 2.418, 23.363], [3.745, 3.713, 23.737], [5.987, 8.032, 17.716], [1.996, 7.666, 23.368], [1.994, 0.945, 21.977], [0.243, 1.273, 23.79], [3.746, 6.519, 23.788], [7.011, 2.526, 19.468], [5.384, 5.542, 18.577], [3.902, 5.759, 16.615], [0.244, 10.332, 22.266], [3.744, 5.08, 22.262], [9.053, 8.794, 19.686], [7.379, 7.622, 19.777], [5.52, 3.858, 19.705], [2.274, 9.298, 16.056], [7.276, 4.984, 20.093], [3.802, 10.075, 20.062], [1.821, 1.817, 19.226], [5.494, 7.667, 23.364], [1.994, 2.418, 23.366], [0.243, 8.963, 23.741], [5.698, 8.909, 19.595], [9.356, 2.18, 18.602], [4.149, 2.757, 18.737], [8.994, 0.942, 21.975], [1.865, 8.661, 19.563], [5.492, 8.915, 21.779], [7.489, 1.091, 18.128], [7.29, 10.139, 20.114], [5.494, 6.192, 21.973], [0.264, 4.398, 20.186], [7.241, 8.964, 23.738], [9.187, 5.349, 18.355], [7.244, 3.714, 23.74], [4.143, 8.31, 15.52], [0.241, 3.714, 23.737], [0.244, 5.082, 22.263], [8.994, 7.667, 23.367], [8.995, 6.194, 21.976], [0.283, 10.068, 20.1], [8.902, 3.811, 19.649], [9.048, 9.275, 16.312], [1.481, 4.333, 15.013], [2.238, 6.9, 14.589], [7.191, 4.061, 14.151], [7.235, 7.029, 14.683], [7.95, 8.246, 13.578], [1.738, 7.769, 17.402], [0.19, 7.53, 19.489], [7.908, 3.646, 15.705], [5.618, 0.1, 18.263], [6.549, 5.651, 13.863], [3.654, 6.093, 18.311], [10.476, 0.235, 12.909], [4.888, 4.429, 11.534], [1.008, 2.25, 16.754], [2.01, 10.09, 18.123], [6.576, 6.005, 12.114], [5.554, 9.489, 16.373], [4.801, 5.658, 14.035], [3.681, 7.582, 19.292], [3.857, 6.62, 15.127], [0.181, 10.016, 16.418], [10.476, 6.268, 15.517]]}, "structure_after_r2SCAN": {"cell_angstrom": [10.5, 10.5, 29.0], "elements": "O O O O O O Si O Si Si Si O O O O O Si Si Si O O O O O O Si Si Si O O O Si O O O O Si O O O O Si O O O O Si Si O O Si Si O O Si O O O O O Si Si Si Si O O O Si O O O Si O O Hf O O Hf Hf Hf O O O Hf O O O O Hf O O O Hf O O Hf O O O O Hf O Hf O O Hf O O O O O O Hf Hf Hf O Hf Hf O O O Hf Hf O Hf O O O Hf O Hf O O O O O O O O Hf Hf O O Hf Ge O O O O Ge O O Ge O Ge Ge O Sc O O O Sc O O Ge O O", "tags": "01000110010010111010110110011101111010000110111101110000110000011010101022221112112112212212212122211122122221112211111112221112121121212122221111111111111111111111111", "positions_angstrom": [[2.609, 7.785, 8.245], [7.173, 4.164, 11.691], [5.663, 5.964, 8.462], [4.306, 8.141, 6.297], [8.296, 1.01, 6.134], [9.04, 8.13, 11.829], [9.421, 1.269, 12.05], [8.242, 5.737, 7.457], [5.286, 4.387, 8.396], [1.509, 3.056, 15.162], [10.488, 8.053, 6.411], [6.395, 3.799, 7.387], [4.201, 2.804, 12.242], [2.153, 3.563, 5.677], [5.335, 3.737, 9.816], [1.175, 9.712, 9.523], [1.69, 5.84, 14.159], [8.825, 5.439, 5.971], [1.276, 8.129, 9.101], [3.838, 4.085, 7.734], [4.53, 1.102, 10.075], [3.389, 5.65, 11.271], [0.274, 1.742, 5.967], [9.563, 2.882, 12.091], [7.016, 9.338, 13.39], [6.728, 1.001, 6.464], [0.624, 3.317, 6.211], [1.699, 0.661, 13.166], [7.924, 7.069, 9.61], [9.618, 0.489, 10.665], [6.477, 1.127, 8.092], [5.663, 0.283, 9.255], [2.316, 9.855, 13.904], [6.627, 10.164, 10.504], [8.281, 10.162, 15.967], [6.797, 8.0, 7.481], [0.395, 3.474, 9.344], [1.538, 8.068, 5.893], [9.853, 0.628, 8.161], [2.889, 5.972, 6.222], [6.051, 10.086, 6.04], [1.808, 5.78, 11.113], [0.975, 1.974, 9.669], [4.785, 4.361, 5.317], [5.183, 0.419, 12.533], [1.154, 5.764, 12.658], [4.107, 1.342, 11.631], [0.23, 0.536, 9.494], [9.567, 6.902, 5.673], [9.279, 3.612, 9.704], [6.673, 10.463, 12.121], [8.348, 6.838, 11.108], [9.976, 4.324, 5.641], [4.895, 9.647, 8.361], [7.15, 6.618, 8.274], [6.222, 2.207, 5.48], [2.577, 0.786, 11.817], [1.203, 4.537, 10.248], [7.487, 4.775, 5.208], [0.604, 3.731, 7.765], [3.409, 4.463, 6.2], [5.507, 8.925, 7.043], [6.265, 3.812, 5.766], [8.724, 3.992, 11.209], [1.275, 7.17, 10.407], [0.049, 7.833, 8.063], [1.951, 1.986, 14.086], [2.859, 7.511, 6.661], [9.266, 5.547, 11.422], [9.984, 9.557, 6.062], [7.883, 0.979, 12.475], [9.77, 0.587, 6.554], [9.831, 3.79, 21.301], [2.838, 9.041, 21.308], [8.082, 10.455, 21.786], [4.582, 1.395, 23.315], [9.885, 8.727, 14.334], [4.465, 1.018, 17.893], [2.9, 3.792, 19.18], [6.333, 2.542, 22.889], [4.614, 0.213, 15.969], [4.5, 4.98, 19.724], [4.587, 9.086, 23.266], [1.15, 1.023, 17.79], [9.784, 7.977, 17.117], [2.834, 6.319, 21.498], [8.084, 6.646, 23.31], [2.806, 5.464, 17.902], [8.083, 5.205, 21.785], [2.834, 3.791, 21.304], [9.85, 10.392, 17.892], [6.336, 3.788, 21.302], [4.583, 10.454, 21.79], [8.094, 4.819, 16.663], [9.833, 9.039, 21.304], [8.065, 6.57, 17.621], [1.085, 6.645, 23.313], [6.332, 1.068, 21.501], [8.084, 1.396, 23.311], [8.008, 2.215, 16.124], [1.096, 6.563, 17.272], [10.416, 3.384, 15.293], [9.832, 2.542, 22.886], [4.585, 3.837, 23.26], [6.773, 8.212, 17.199], [2.836, 7.79, 22.89], [2.834, 1.069, 21.5], [1.083, 1.397, 23.313], [4.585, 6.644, 23.311], [7.826, 2.664, 19.034], [6.221, 5.785, 18.227], [4.75, 5.906, 16.25], [1.083, 10.456, 21.789], [4.584, 5.205, 21.784], [9.85, 8.888, 19.225], [8.15, 7.754, 19.326], [6.368, 4.009, 19.202], [3.05, 9.397, 15.608], [8.082, 5.108, 19.693], [4.6, 10.228, 19.573], [2.688, 1.864, 18.95], [6.334, 7.791, 22.886], [2.834, 2.542, 22.888], [1.083, 9.087, 23.264], [6.462, 9.052, 19.07], [10.161, 2.357, 18.117], [4.932, 2.935, 18.246], [9.833, 1.066, 21.498], [2.74, 8.863, 19.094], [6.332, 9.039, 21.302], [8.263, 1.162, 17.744], [8.076, 10.259, 19.661], [6.334, 6.317, 21.496], [1.102, 4.496, 19.695], [8.081, 9.088, 23.261], [9.989, 5.637, 18.068], [8.084, 3.839, 23.262], [4.849, 8.347, 15.024], [1.08, 3.838, 23.26], [1.083, 5.206, 21.786], [9.834, 7.791, 22.889], [9.834, 6.318, 21.498], [1.141, 10.242, 19.637], [9.701, 3.976, 19.164], [9.86, 9.394, 15.948], [2.265, 4.431, 14.75], [2.927, 6.92, 14.215], [8.048, 4.17, 13.996], [7.823, 6.904, 14.441], [8.46, 8.264, 13.47], [2.556, 7.951, 17.033], [1.064, 7.708, 19.146], [8.705, 3.669, 15.508], [6.386, 0.257, 17.809], [7.183, 5.553, 13.371], [4.494, 6.223, 17.942], [10.566, 0.636, 13.016], [4.95, 4.428, 11.539], [2.005, 2.479, 16.604], [2.866, 10.26, 17.619], [6.975, 6.672, 11.98], [6.35, 9.596, 15.636], [5.416, 5.471, 13.686], [4.509, 7.737, 18.883], [4.565, 6.631, 14.699], [0.94, 10.196, 16.099], [11.204, 6.341, 15.354]]}, "run_times": ["melt and quench of 2 cells with the learned potential PET-MAD, 64 runs (167 atoms): 2,068 to 11,118 s each on 4 vCPUs (AMD EPYC, Intel Xeon).", "r²SCAN relaxation, 128 runs (167 atoms): 99 to 1,210 s each on 16 vCPUs (AMD EPYC, Intel Xeon).", "HSE06 single point, 4 runs (167 atoms): 429 to 736 s each on 16 vCPUs (AMD EPYC)."]}